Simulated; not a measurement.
{"formula": "BaLaFe2O6", "space_group": "P4/mmm", "property": "orbital make-up of the electronic states", "method": {"name": "r²SCAN+U (U = 2.5 eV on Fe), with Löwdin's projections of the states", "program": "our DFT code", "known_error": "In our tests on eleven compounds of Cr to Ni, VASP's U, which acts on other orbitals than our DFT code's, gave the d states 1 to 9 points more of the valence edge, in one made the lowest empty state another band's, and moved the d states' centre up by up to 0.4 eV and the anion's p down by up to 0.6 in the five where those were compared, while another choice of orbitals often changes a share by 10 to 60% of itself."}, "notes": ["Our DFT code projects the states on free atoms' orbitals, made orthogonal by Löwdin's method, and our own script averages over energy, so counts and shares are approximate.", "A shell's centre is the mean energy of the middle 80% of its filled states, over all its element's atoms, and its marks are the means around their 10% and 90% points. Its count includes its share of the bonds, so a formally empty shell has one too.", "What a shell has below the lowest energy that is counted, as in the 2s bands of N, O and F, is left out, so its count can be short.", "Energies are from the Fermi level, and states are counted down to −12 eV, or −17 for Ba 5p. A shell may have gaps between its marks, so its centre is a mean and needn't be a level. Weight in a distant band can pull a mark far out, and the centre too.", "The U lowers the filled states of the shell that it acts on and raises the empty ones, so these figures depend on its size.", "Densities of states are of both spins, and are converged to about 5%, except beside narrow peaks and in dips. Those at the Fermi level are averaged over about 0.1 eV, so beside a steep edge they take in its tail.", "The rest of the states lies in shells that aren't named, such as most elements' outer s, or in no orbital, as between the atoms. Most metals' empty p shells aren't projected on, so their neighbours' counts and shares take in part of that weight.", "The empty d shell of Ba is projected on for the shares, and not for the counts.", "The d shells of Ba and La are wide enough to take in part of the neighbours' states, so their weight in the filled states and at the Fermi level can be too high.", "The f shell of La is empty in the free atom, so its count is mixed in from other states, and its weight in the filled states and at the Fermi level depends much on the projection.", "These states are calculated without spin–orbit coupling, which would split Ba 5p.", "The remaining notes are on the crystal's structure and ground state.", "r²SCAN+U can choose the wrong magnetic order, or give one to a crystal that really has none."], "caution": "The crystal's structure or ground state is in some doubt; see the notes after the results.", "structure": {"cell": {"a": 3.944, "c": 7.843}, "sites": [["Ba", "1a", 0, 0, 0], ["La", "1b", 0, 0, 0.5], ["Fe", "2h", 0.5, 0.5, 0.2504], ["O", "1c", 0.5, 0.5, 0], ["O", "1d", 0.5, 0.5, 0.5], ["O", "4i", 0, 0.5, 0.2696]], "relaxed_in": "r²SCAN+U (U = 2.5 eV on Fe)", "starting_structure": "a guess, made by putting other elements into another crystal's structure, and relaxing or resizing it with learned potentials"}, "values": {"filled_shells": {"Ba 5p": {"electrons_per_atom": 5.9, "centre_eV": -11.25, "lower_mark_eV": -11.5, "upper_mark_eV": -9.5}, "La 5d": {"electrons_per_atom": 1.1, "centre_eV": -3.42, "lower_mark_eV": -6.0, "upper_mark_eV": -1.9}, "La 4f": {"electrons_per_atom": 0.2, "centre_eV": -2.46, "lower_mark_eV": -5.0, "upper_mark_eV": -1.4}, "Fe 3d": {"electrons_per_atom": 5.6, "centre_eV": -6.41, "lower_mark_eV": -7.8, "upper_mark_eV": -2.7}, "O 2p": {"electrons_per_atom": 5.1, "centre_eV": -3.03, "lower_mark_eV": -5.9, "upper_mark_eV": -1.4}}, "states_at_the_fermi_level_per_eV_per_atom": 0.1, "mean_states_per_eV_per_atom_in_ranges_from_the_fermi_level": {"−1.5 to 0 eV": 0.28, "−0.3 to 0 eV": 0.096, "0 to 0.3 eV": 0.12, "0 to 1.5 eV": 0.13}, "shares_at_the_fermi_level_percent": {"O 2p": 73, "Fe 3d": 23, "the rest": 3}, "states_at_the_fermi_level_per_eV_per_atom_of_its_element": {"Ba 5d": 0.001, "La 5d": 0.001, "La 4f": 0.002, "Fe 3d": 0.12, "O 2p": 0.12}}, "ground_state": {"method": "r²SCAN+U", "program": "our DFT code", "energy_above_hull_meV_per_atom": 5, "magnetic_order": "antiferromagnetic"}, "notes_on_the_results": {"notes": ["Within 1.5 eV of the Fermi level the density of states, per eV and atom and averaged over about 0.1 eV, is highest (0.88) at the lower end of that range. Within 1.5 eV of the Fermi level it is lowest (0.036) at +0.90 eV.", "The remaining notes are on the crystal's structure and ground state.", "The Fe ions lie on a symmetry axis and, by a rough count from the net moment, may have their d level partly filled, and no run started from a Jahn–Teller distortion that alternates from ion to ion. So r²SCAN+U could have missed a gap that needs such a distortion, or an order of the orbitals or charges.", "The electrons with a U may settle in several states, and this is the lowest that a search found in this cell.", "The crystal comes out as a metal with its U, which suits insulators: a U favours moments, and an order of charges or orbitals that would open a gap can be missed."]}, "run_times": {"this_property": ["Our DFT code, r²SCAN+U single point with density of states, 2 runs (20 atoms, 243 k-points, 1,445-point k-mesh for the density of states, spin-polarised): 41 to 43 s each on 16 vCPUs (AMD EPYC).", "Of these, the runs added for the analysis of the shells (methods run: r²SCAN+U) used 11 vCPU-minutes.", "Of these, the runs added for the analysis of the Fermi level (methods run: r²SCAN+U) used 11 vCPU-minutes.", "A calculation may also rest on runs that weren't added for it."]}}